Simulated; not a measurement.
{"conductor": "Re (hcp)", "boundary": "(31-42) twin boundary", "disorientation_deg": 43, "series": ["The resistance of grain boundaries in Re (hcp): twins by 180° about the boundary's normal", "The resistance of the (31-42) twin boundary in hcp conductors"], "method": "Landauer transmission at zero bias between two semi-infinite perfect crystals, from plane-wave PAW DFT in our DFT code, in r²SCAN, PBEsol, LAK (the meta-GGA of Lebeda, Aschebrock and Kümmel) and PBEsol+SOC (with spin–orbit coupling), all on one structure. The junction's potential comes from a slab of 299 atoms, with about 15 Å or more of each crystal, k-points that span 38 Å or more, a Gaussian smearing of 0.1 eV and no search for lower electronic states. Each crystal's potential comes from a bulk run of its own. The plane waves fade out smoothly around 420 eV in r²SCAN, 330 eV in PBEsol, 570 eV in LAK and 330 eV in PBEsol+SOC. The conductance per area, G, is averaged over the electrons' energies at 300 K, with the atoms at rest, and is summed over 349 inequivalent k-points in r²SCAN, which the program refined. With G₁ and G₂ the perfect crystals' ballistic conductances, the specific resistance is 1/G − (1/G₁ + 1/G₂)/2, a formula that takes the arriving electrons' directions to be randomised. 1 fΩ m² is 10⁻¹⁵ Ω m². In r²SCAN, PBEsol, LAK and PBEsol+SOC we left out the program's second self-consistent run, at 300 K and on refined k-points.", "structure_found_by": "The clean boundary is flat, ordered and at 0 K. 686 trials on interatomic potentials, ranked by the learned potential PET-MAD, proposed its forms. r²SCAN relaxed the best in a periodic bicrystal, whose boundaries are about 12 Å apart, and this is the lowest that ended soundly, or the simplest that ties with it. It was then set between two perfect crystals at r²SCAN's lattice, which were held at the offset of that bicrystal's grains, and r²SCAN relaxed the 18 Å between them again, in a slab with about 7 Å or more of each.", "tests": "On 15 ordered grain boundaries in 11 conductors, 25 Å of each crystal in the slab changed the resistance by at most 0.5%. Relaxing a region about 10 Å thicker around each of those boundaries changed its resistance by at most 2%. As a second code, SIESTA with TBtrans repeated 200 of our smaller ordered boundaries in PBEsol, on the same structures and by the same formula. Of those, 95 had a guest, and 183 were drawn at random. It gave no result on 2 more. Our DFT code's whole resistance differed from SIESTA's by a median 1.3%, and by at most 20%.", "lab_check": "This method missed its lab check. As a share of what measured polycrystals show for each boundary crossed, which is itself uncertain by up to twofold, the median resistance of clean coincidence boundaries was about 90% in Al, 20% in Cu and 20% in Ni. Against less certain measurements it was about 50% in Au and 80% in Mo. Aluminium's coherent twin resisted 9 times as much as in its one measurement, in each of two programs. Earlier studies by this method missed too, as real boundaries in bulk metals resisted more than the calculated ones.", "doubts": ["Some of these results are doubtful; see the notes after them."], "results": {"r²SCAN": {"specific_resistance_fOhm_m2": 1.71, "conductance_per_fOhm_m2": 0.3875, "perfect_crystal's_ballistic_conductance_per_fOhm_m2": 1.15, "percent_of_channels_reflected": 66.3, "program's_estimate_of_the_k_sum's_error_in_the_conductance_percent": 0.7}, "PBEsol": {"specific_resistance_fOhm_m2": 1.61, "conductance_per_fOhm_m2": 0.4076, "perfect_crystal's_ballistic_conductance_per_fOhm_m2": 1.19, "percent_of_channels_reflected": 65.6, "program's_estimate_of_the_k_sum's_error_in_the_conductance_percent": 0.7}, "LAK": {"specific_resistance_fOhm_m2": 1.95, "conductance_per_fOhm_m2": 0.3457, "perfect_crystal's_ballistic_conductance_per_fOhm_m2": 1.06, "percent_of_channels_reflected": 67.5, "program's_estimate_of_the_k_sum's_error_in_the_conductance_percent": 0.6}, "PBEsol+SOC": {"specific_resistance_fOhm_m2": 1.86, "conductance_per_fOhm_m2": 0.3443, "perfect_crystal's_ballistic_conductance_per_fOhm_m2": 0.96, "percent_of_channels_reflected": 64.2, "program's_estimate_of_the_k_sum's_error_in_the_conductance_percent": 0.6}}, "range_across_methods_as_percent_of_their_mean": 19.2, "resistivity_that_one_such_boundary_across_a_line_every_10_nm_would_add_uOhm_cm": {"r²SCAN": 17.1, "PBEsol": 16.1, "LAK": 19.5, "PBEsol+SOC": 18.6}, "copper_calculated_likewise": {"boundary": "Σ5 (210)[001] symmetric tilt boundary", "specific_resistance_fOhm_m2": {"r²SCAN": 0.142, "PBEsol": 0.14, "LAK": 0.146}, "this_boundary's_over_that": {"r²SCAN": 12, "PBEsol": 12, "LAK": 13}}, "the_boundary": {"about": "In r²SCAN, for the clean boundary in the periodic bicrystal. A bond joins atoms within 3.32 Å. An atom is disturbed if its neighbours lie, as a root mean square, over a tenth of the shortest bond from their places in either grain. The grains are distorted even in their middles, so the bicrystal's two boundaries interact. ", "lattice_constants_A": [2.758, 2.758, 4.462], "energy_J_m2": 1.71, "excess_volume_A3_per_A2": 0.25, "repeat's_area_A2": 92.6, "the_boundary's_plane_is": "no mirror or glide plane", "disturbed_atoms_per_nm2": 49.7, "net_bonds_missing_per_nm2": 3.2, "shortest_distances_A": {"bicrystal": {"Re–Re": 2.44}, "bulk": {"Re–Re": 2.74}}}, "its_electrons": {"method": "r²SCAN", "percent_reflected_at_0.15_eV_below_the_Fermi_level_at_it_and_0.15_eV_above": [68, 66, 65], "least_and_most_Bader_charge_e": {"between_the_crystals": {"Re": [-0.12, 0.09]}, "in_the_lower_crystal": {"Re": 0.0}}}, "structure": {"repeat_in_the_plane_A": [[13.0741, 0.0, 0.0], [-0.4459, 7.0811, 0.0]], "lower_crystal": {"fills_the_heights_below_A": 3.127, "vectors_A": [[6.5371, 0.0, 0.0], [-0.4459, 7.0811, 0.0], [-1.7457, 2.0389, 0.6351]], "atoms_A": [["Re", 0.535, 3.727, 6.091], ["Re", 3.222, 4.227, 5.88]]}, "atoms_between_A": [["Re", 9.777, 3.167, 3.348], ["Re", 3.232, 3.151, 3.343], ["Re", 7.072, 2.658, 3.55], ["Re", 0.538, 2.653, 3.551], ["Re", 8.029, 5.196, 3.983], ["Re", 1.48, 5.181, 3.983], ["Re", 5.327, 4.698, 4.188], ["Re", 11.872, 4.699, 4.173], ["Re", 6.714, 0.141, 4.627], ["Re", 0.188, 0.166, 4.595], ["Re", 3.581, 6.742, 4.818], ["Re", 10.102, 6.717, 4.828], ["Re", 4.971, 2.189, 5.263], ["Re", 11.522, 2.218, 5.264], ["Re", 2.296, 1.698, 5.459], ["Re", 8.851, 1.687, 5.422], ["Re", 3.248, 4.241, 5.882], ["Re", 9.745, 4.212, 5.89], ["Re", 0.547, 3.725, 6.098], ["Re", 7.074, 3.73, 6.094], ["Re", 8.017, 6.289, 6.558], ["Re", 1.49, 6.278, 6.53], ["Re", 11.869, 5.731, 6.671], ["Re", 5.334, 5.724, 6.723], ["Re", 0.175, 1.233, 7.1], ["Re", 6.753, 1.251, 7.143], ["Re", 4.022, 0.744, 7.383], ["Re", 10.566, 0.778, 7.38], ["Re", 4.982, 3.266, 7.843], ["Re", 11.496, 3.257, 7.942], ["Re", 8.794, 2.681, 7.945], ["Re", 2.32, 2.769, 8.047], ["Re", 9.791, 5.432, 8.292], ["Re", 3.136, 5.23, 8.412], ["Re", 0.515, 4.78, 8.639], ["Re", 7.113, 4.784, 8.666], ["Re", 5.352, 6.9, 9.094], ["Re", 12.026, 6.813, 9.085], ["Re", 2.04, 0.302, 9.093], ["Re", 8.472, 0.144, 9.455], ["Re", 0.234, 2.214, 9.594], ["Re", 6.818, 2.346, 9.675], ["Re", 10.59, 1.554, 9.924], ["Re", 4.01, 1.861, 10.037], ["Re", 9.42, 3.791, 10.196], ["Re", 4.999, 4.445, 10.336], ["Re", 2.049, 3.819, 10.661], ["Re", 3.363, 6.382, 10.817], ["Re", 10.515, 6.049, 10.966], ["Re", 0.456, 5.914, 11.098], ["Re", 11.955, 3.76, 11.126], ["Re", 7.403, 4.938, 11.465], ["Re", 6.555, 0.041, 11.496], ["Re", 1.846, 1.27, 11.725], ["Re", 12.331, 1.093, 11.831], ["Re", 8.379, 2.098, 11.855], ["Re", 5.885, 2.692, 12.078], ["Re", 8.831, 6.995, 12.481], ["Re", 3.455, 3.291, 12.723], ["Re", 4.34, 0.793, 12.812], ["Re", 9.54, 4.39, 12.945], ["Re", 2.263, 5.684, 12.984], ["Re", 5.139, 5.239, 13.166], ["Re", 12.081, 5.571, 13.216], ["Re", 0.838, 3.404, 13.354], ["Re", 11.376, 2.885, 13.666], ["Re", 7.237, 3.566, 13.988], ["Re", 6.526, 0.873, 14.214], ["Re", -0.051, 0.874, 14.268], ["Re", 9.158, 1.615, 14.447], ["Re", 2.421, 1.406, 14.456], ["Re", 7.68, 6.008, 14.721], ["Re", 10.306, 6.396, 14.966], ["Re", 1.033, 5.927, 15.071], ["Re", 3.846, 6.56, 15.131], ["Re", 2.909, 3.944, 15.37], ["Re", 9.444, 3.969, 15.61], ["Re", 12.108, 4.38, 15.708], ["Re", 5.555, 4.46, 15.736], ["Re", 4.602, 1.947, 16.1], ["Re", 11.185, 1.832, 16.137], ["Re", 0.826, 2.461, 16.324], ["Re", 7.267, 2.35, 16.347], ["Re", 5.936, 6.92, 16.746], ["Re", 12.412, 6.945, 16.811], ["Re", 9.059, 0.339, 16.917], ["Re", 2.508, 0.366, 17.001], ["Re", 7.652, 4.904, 17.38], ["Re", 1.148, 4.87, 17.449], ["Re", 3.795, 5.382, 17.604], ["Re", 10.393, 5.428, 17.611], ["Re", 2.878, 2.866, 18.006], ["Re", 9.419, 2.847, 18.04], ["Re", 12.095, 3.353, 18.245], ["Re", 5.569, 3.356, 18.256], ["Re", 11.136, 0.828, 18.689], ["Re", 4.633, 0.831, 18.648], ["Re", 0.761, 1.31, 18.87], ["Re", 7.339, 1.33, 18.876], ["Re", 12.463, 5.86, 19.328], ["Re", 5.903, 5.873, 19.297], ["Re", 2.09, 6.378, 19.525], ["Re", 8.595, 6.349, 19.491], ["Re", 1.133, 3.817, 19.946], ["Re", 7.657, 3.829, 19.94], ["Re", 3.823, 4.325, 20.156], ["Re", 10.347, 4.315, 20.146], ["Re", 2.872, 1.784, 20.571], ["Re", 9.41, 1.788, 20.585], ["Re", 5.554, 2.271, 20.776], ["Re", 12.111, 2.291, 20.789]], "upper_crystal": {"fills_the_heights_above_A": 21.002, "vectors_A": [[-6.5371, 0.0, 0.0], [0.4459, -7.0811, 0.0], [1.7457, -2.0389, 0.6351]], "atoms_A": [["Re", 12.093, 3.354, 18.249], ["Re", 9.407, 2.854, 18.038]]}}, "notes_on_the_results": {"doubts": ["In the transmission's longer slab r²SCAN leaves a force of 0.12 eV/Å on a relaxed atom."]}, "run_times": ["r²SCAN relaxation between two leads, in our DFT code (199 atoms): 1,600 s on 32 vCPUs (Intel Xeon).", "r²SCAN transmission in our DFT code (299 atoms): 550 s on one H100.", "PBEsol transmission in our DFT code (299 atoms): 693 s on one H100.", "LAK transmission in our DFT code (299 atoms): 696 s on one H100.", "PBEsol+SOC transmission in our DFT code (299 atoms): 5,384 s on one H100."]}